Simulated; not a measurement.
{"formula": "Cs4In2S5", "space_group": "P-1", "property": "band gap under pressure", "method": {"name": "r²SCAN+rVV10, from cells of slightly less and more volume with the shape and atoms relaxed, at 0 K", "program": "dft", "known_error": "In our tests of r²SCAN on nine mostly stiff crystals without moments, the gap's dE/d ln V was on average 1.0 eV from the measured one and its dE/dP 7 meV per GPa, though a soft crystal's error per GPa can be many times that."}, "notes": ["The remaining notes are on the crystal's structure and ground state.", "The gap in r²SCAN+rVV10 is typically 20 to 30% too narrow, by our tests."], "caution": "Some of these results are doubtful; see the notes after them.", "values": {"gap_slope_with_pressure_meV_per_GPa": 48.8, "gap_slope_with_log_volume_eV": -0.95, "least_direct_gap_slope_with_log_volume_eV": -0.95, "hydrostatic_bulk_modulus_GPa": 19.5}, "structure": {"cell": {"a": 7.738, "b": 9.718, "c": 11.177, "alpha": 73.41, "beta": 69.43, "gamma": 84.21}, "sites": [["Cs", "2i", 0.0076, 0.2885, 0.4084], ["Cs", "2i", 0.0413, 0.6863, 0.0468], ["Cs", "2i", 0.2649, 0.9734, 0.1618], ["Cs", "2i", 0.3681, 0.3239, 0.5957], ["In", "2i", 0.3827, 0.9106, 0.6675], ["In", "2i", 0.4664, 0.497, 0.1587], ["S", "2i", 0.2278, 0.0172, 0.8455], ["S", "2i", 0.2422, 0.608, 0.3149], ["S", "2i", 0.2904, 0.0099, 0.4629], ["S", "2i", 0.3204, 0.6453, 0.7295], ["S", "2i", 0.3348, 0.3494, 0.0603]], "relaxed_in": "r²SCAN+rVV10", "starting_structure": "a calculated one from the Materials Project"}, "ground_state": {"method": "r²SCAN+rVV10", "program": "dft", "energy_above_hull_meV_per_atom": 0, "band_gap_eV": 2.68, "magnetic_order": "none"}, "notes_on_the_results": {"notes": ["With 2% less and more volume (steps of 0.02 in ln V), and the shape and atoms relaxed, the pressure changes by +0.41 and −0.37 GPa, which is a bulk modulus of 19.5 GPa. Each 1% of volume changes a by 0.55%, b by 0.27% and c by 0.12%, and the angles too.", "The r²SCAN+rVV10 gap changes by +18 meV when squeezed and by −20 meV when stretched, so dE/d ln V is −0.95 eV and dE/dP is 48.8 meV per GPa.", "The gap stays direct, so the least direct gap has nearly the same slope.", "A slope of under 1 eV in the volume is within the method's error, so even its sign is unsure."]}, "run_times": {"this_property": ["r²SCAN+rVV10 relaxation in a fixed cell, 11 runs (22 atoms, 60 k-points): from 24 s (1 step) to 86 s (6 steps) on 16 vCPUs (AMD EPYC), summing to 9.9 min.", "r²SCAN+rVV10 single point with band energies, 3 runs (22 atoms, bands at 64 k-points): from 24 s (18 k-points) to 29 s (12 k-points) on 16 vCPUs (AMD EPYC), summing to 77 s.", "Together these used 3.0 vCPU-hours."]}}